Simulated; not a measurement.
{"formula": "K3Pm2TmTe6", "space_group": "C2/m", "property": "refractive index and optical absorption", "method": {"name": "r²SCAN+rVV10 by independent particles, moved to HSE06's gap, without excitons, local fields, phonons or spin–orbit coupling", "program": "our DFT code", "known_error": "We have no test with 4f electrons held in the core, and in our tests on 54 other crystals with direct gaps over 1.2 eV, it missed the refractive index measured below the gap by 3% on average."}, "notes": ["If p, d or f levels of Te form a band edge, spin–orbit coupling mixes them, which can brighten a weak or forbidden transition, though not one that parity forbids, and can shrink the spread between polarisations. The 4f electrons of Pm and Tm are held in the core, so every transition from or to them is missing, and the real crystal can absorb light below these onsets.", "The onsets share the error of HSE06's gap. In our tests on six semiconductors with 4f electrons in the core, HSE06's gap was narrower than the measured one, mostly an edge of absorption, by 0.35 eV on average and by up to 0.6.", "Coordinates of k are in the reciprocal axes of the conventional cell.", "The remaining notes are on the crystal's structure and ground state.", "Pm and Tm are calculated as trivalent, with their 4f electrons held in the core, so those moments and levels are left out. Their PAW files are pslibrary's, regenerated with an added f projector that was set by agreement with VASP.", "Tm's empty 4f level may really lie below the conduction band, and narrow the gap.", "The gap in r²SCAN+rVV10 is typically 20 to 30% too narrow, by our tests.", "With spin–orbit coupling a gap in r²SCAN+rVV10 is usually too narrow, so it needn't be nearer the real one than the gap without.", "The ground state's values with spin–orbit coupling are our DFT code's without it, plus the changes that VASP finds in r²SCAN, since our DFT code can't add it with our PAW files that hold 4f electrons in the core."], "caution": "Some of these results are doubtful; see the notes after them.", "structure": {"cell": {"a": 7.805, "b": 13.52, "c": 8.512, "beta": 107.82}, "sites": [["K", "2a", 0, 0, 0], ["K", "4g", 0, 0.3303, 0], ["Pm", "4h", 0, 0.1662, 0.5], ["Tm", "2d", 0, 0.5, 0.5], ["Te", "4i", 0.2475, 0, 0.7148], ["Te", "8j", 0.2333, 0.3378, 0.7137]], "relaxed_in": "r²SCAN+rVV10", "starting_structure": "a calculated one from the Alexandria database"}, "values": {"refractive_index_at_long_wavelengths": 2.5, "electronic_permittivity": 6.27, "refractive_index_at_589_nm": 2.82, "refractive_index_at_589_nm_by_polarisation": {"perpendicular to the ab plane": 2.59, "along b": 2.93, "along a": 2.93}, "birefringence_at_long_wavelengths": 0.183, "birefringence_at_589_nm": 0.336, "abbe_number": null, "onset_of_direct_absorption_at_1_per_μm_eV": 2.77, "onset_above_band_gap_eV": 0.88, "onset_of_direct_absorption_at_10_per_μm_eV": 2.86, "direct_absorption_at_589_nm_per_μm": 0, "efficiency_of_an_ideal_solar_cell_0.5_μm_thick_by_direct_absorption_percent": 5.0}, "ground_state": {"method": "r²SCAN+rVV10", "program": "our DFT code", "energy_above_hull_meV_per_atom": 3, "magnetic_order_without_4f_moments": "none"}, "notes_on_the_results": {"notes": ["Every transition is moved up by 0.40 eV, which makes the least direct gap 2.52 eV, as in HSE06. The band gap in HSE06 is 1.89 eV, and without phonons nothing is absorbed between the two.", "The transition across r²SCAN+rVV10's least direct gap, at a point near k = (0, 0.84, 0), is forbidden or nearly so: its Kane energy 2|p|²/m is under 0.01 eV. The first transition at that point whose mean Kane energy is 1 eV or more lies 0.44 eV higher.", "Some polarisation reaches 1 per μm at 2.76 eV, and at 2.85 eV all of them do, a spread of 0.09 eV. The first polarisation lies along a and the last perpendicular to the ab plane, 87° apart.", "Up to 10 eV, the mean ε₂, smoothed by 0.1 eV, has peaks of 12 at 3.1 eV and 9.4 at 5.3 eV.", "The mean index rises by 0.4163 from 656 to 486 nm, for an Abbe number of 4.4, which doesn't count, since the crystal absorbs at or near those wavelengths.", "Sunlight (AM1.5G) offers 17.3 mA/cm² above the band gap of 1.89 eV, of which a film 500 nm thick on a mirror, with no reflection at its front, absorbs 3.5 by direct transitions. With only the radiative loss of a perfect absorber with that gap, a film's efficiency would be 5.0%. With so indirect a gap a real film also absorbs with a phonon's help, as silicon does, and could be far more efficient.", "Spin–orbit coupling, which is left out, narrows the least direct gap by an estimated 0.12 eV, and may move the onsets by as much.", "The remaining notes are on the crystal's structure and ground state.", "The ground state's band edges weren't searched for again with spin–orbit coupling, so its gap with that may be too wide."]}, "run_times": {"this_property": ["Our DFT code, HSE06 single point with band energies (12 atoms, 3×3×3 k-mesh, bands at 8 k-points): 5.4 min on 16 vCPUs (Intel Xeon).", "Our DFT code, r²SCAN+rVV10 single point with independent-particle optics (12 atoms, 36 k-points, 166 bands, k·p interpolation between the k-points): 1.8 min on 4 vCPUs (Intel Xeon).", "Our DFT code, r²SCAN+rVV10 single point with independent-particle optics (12 atoms, 36 k-points, 1 k-point for the optics, 40 empty bands): 61 s on 4 vCPUs (Intel Xeon).", "Together these used 97 vCPU-minutes."]}}